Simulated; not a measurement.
{"formula": "Ti2NbMo", "space_group": "Cmcm", "property": "plasma frequency and Fermi velocity", "method": {"name": "r²SCAN", "program": "The DFT code and BoltzTraP2 26.3.1", "known_error": "In our tests on 28 metals, its plasma frequencies missed the measured ones by 13% in the median and were mostly too high, most of all in the magnets Fe and FeSn, at 1.7 and 2.6 times the measured."}, "notes": ["BoltzTraP2 interpolated the bands from 627 irreducible k-points. The sums over the Fermi surface are at 300 K, without spin–orbit coupling. The plasma frequency is Drude's, unscreened. All electrons are taken to have one mean free path λ, which isn't calculated. Correlations that make electrons heavier are left out."], "structure": {"cell": {"a": 8.969, "b": 9.398, "c": 3.177}, "sites": [["Ti", "8g", 0.2338, 0.1268, 0.25], ["Nb", "4c", 0, 0.373, 0.25], ["Mo", "4c", 0, 0.8772, 0.25]], "relaxed_in": "r²SCAN", "starting_structure": "a calculated one from the Alexandria database"}, "values": {"plasma_frequency_eV": 5.25, "rms_fermi_velocity_1e5_m_per_s": 3.92, "resistivity_times_mean_free_path_1e-16_ohm_m2": 7.42, "lowest_plasma_frequency_eV": 4.75, "highest_plasma_frequency_eV": 6.05, "resistivity_times_mean_free_path_along_best_axis_1e-16_ohm_m2": 5.54, "resistivity_times_mean_free_path_along_worst_axis_1e-16_ohm_m2": 8.99}, "ground_state": {"method": "r²SCAN", "program": "dft", "energy_above_hull_meV_per_atom": 41, "magnetic_order": "none"}, "notes_on_the_results": {"notes": ["The plasma frequency is 6.05 eV along c, 4.84 along b and 4.75 along a, with a root mean square of 5.25. On their own k-mesh, these sums have 1.15 states per eV and atom at the Fermi level.", "The resistivity times λ is 5.54 × 10⁻¹⁶ Ω m² along c, 8.87 along b and 8.99 along a, with a harmonic mean of 7.42."]}, "run_times": {"this_property": ["r²SCAN single point with band energies (8 atoms, 324 k-points, bands at 105 k-points): 17 s on 4 vCPUs (Intel Xeon).", "r²SCAN single point with band energies, 4 runs (8 atoms, 324 k-points): from 9 s (bands at 248 k-points) to 18 s (bands at 627 k-points) on 16 vCPUs, summing to 46 s.", "BoltzTraP2, band interpolation and Boltzmann transport, 3 runs (8 atoms, 11 bands): from 4 s (105 irreducible k-points) to 6 s (627 irreducible k-points) on 4 vCPUs (AMD EPYC), summing to 15 s.", "Together these used 14 vCPU-minutes."]}}